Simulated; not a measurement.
{"formula": "NdVO3", "space_group": "P-1", "property": "band gap", "method": {"name": "HSE06, without phonons or spin–orbit coupling", "program": "our DFT code", "known_error": "In our tests on seven magnetic oxides of Ti or V, HSE06's gap was 0.9 to 2.2 eV wider than the measured one."}, "notes": ["Whether the gap is direct is judged in the zone of the magnetic cell, which is twice as large as the crystal's primitive cell and folds its bands.", "Real 4f levels can lie within the gap, and absorb light below it.", "Excitations within a partly filled d shell can absorb light far below this gap.", "The remaining notes are on the crystal's structure and ground state.", "Nd is calculated as trivalent, with its 4f electrons held in the core, so their moment and levels are left out. Its PAW file is pslibrary's, regenerated with an added f projector that was set by agreement with VASP.", "r²SCAN+U can choose the wrong magnetic order, or give one to a crystal that really has none.", "With a U, an order of the d orbitals can distort a crystal far more than it really does."], "caution": "The crystal's structure or ground state is in some doubt; see the notes after the results.", "values": {"band_gap_eV": 2.79, "gap_type": "direct", "least_direct_gap_eV": 2.79, "sizes_of_the_largest_moments_within_atomic_spheres_μB": {"V": 1.5}}, "measured": ["Measured on NdVO3 (distorted perovskite, Pnma): ordered moment 1.2 μB (for V, 4.2 K, neutron diffraction)."], "structure": {"cell": {"a": 5.445, "b": 5.587, "c": 7.827, "alpha": 89.75, "beta": 89.77, "gamma": 88.69}, "sites": [["Nd", "2i", 0.0072, 0.5504, 0.2501], ["Nd", "2i", 0.484, 0.0532, 0.2497], ["V", "1a", 0, 0, 0], ["V", "1b", 0, 0, 0.5], ["V", "1e", 0.5, 0.5, 0], ["V", "1h", 0.5, 0.5, 0.5], ["O", "2i", 0.0886, 0.023, 0.7545], ["O", "2i", 0.2009, 0.2878, 0.4537], ["O", "2i", 0.2104, 0.2978, 0.046], ["O", "2i", 0.2936, 0.792, 0.4543], ["O", "2i", 0.2941, 0.793, 0.0449], ["O", "2i", 0.4145, 0.5246, 0.7453]], "relaxed_in": "r²SCAN+U (U = 1 eV on V)", "starting_structure": "a calculated one from the Materials Project"}, "ground_state": {"method": "r²SCAN+U", "program": "our DFT code", "energy_above_hull_meV_per_atom": 0, "band_gap_eV": 1.37, "magnetic_order_without_4f_moments": "antiferromagnetic"}, "notes_on_the_results": {"notes": ["The remaining notes are on the crystal's structure and ground state.", "The crystal's structure is within 0.1 Å of space group P2_1/m.", "The crystal's relaxation began in space group Pnma with 20 atoms in the primitive cell, and didn't keep that symmetry.", "Against the structure on which the magnetic orders were first compared, the lowest one's relaxation strains the crystal by up to 2.0% and shifts atoms by up to 0.05 Å."]}, "run_times": {"this_property": ["Our DFT code, HSE06 single point with band energies (40 atoms, 16 k-points, bands at 1 k-point, spin-polarised): 21 min on 32 vCPUs (AMD EPYC)."]}}